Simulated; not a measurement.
{"formula": "CaLaAu4Zn2", "space_group": "P4/mmm", "property": "relaxed structure and formation energy", "method": {"name": "r²SCAN", "program": "dft", "known_error": "On alloys and other crystals with few anions or none in our tests, it missed measured formation enthalpies by 0.05 eV per atom and volumes by 1.5% on average. Its competing phases and elements may have used any of our builds. Put on one zero, their energies agreed within 0.13 meV per atom in nine of ten, but about one magnetic run in fifty ended in another state."}, "notes": ["A learned potential took the relaxation's first steps, and DFT finished it. No distortion of lower symmetry was looked for, except any that an order of spins or orbitals brings, so the crystal may be unstable against one.", "The values with spin–orbit coupling rest on a further run, with no atom moved. All the others leave it out.", "The hull is built from a list of measured and predicted phases of these elements, in the same method. Most of those were relaxed by a learned potential and then loosely by DFT, which in a few left the potential's cell as it was.", "In our tests the cohesive energies of 22 transition metals missed by 0.4 eV per atom on average, and a compound carries its elements' errors in proportion.", "The states at the Fermi level are averaged over about 0.1 eV.", "A label such as Zn1 counts that element's sites, in the structure's order.", "Our list of phases has no other structure of this formula, so none was compared."], "caution": "Some of these results are doubtful; see the notes after them.", "values": {"formation_energy_eV_per_atom": -0.549, "energy_above_hull_meV_per_atom": 141, "cohesive_energy_eV_per_atom": 3.38, "band_gap_eV": 0.0, "states_at_fermi_level_per_eV_per_atom": 0.46, "unenhanced_sommerfeld_coefficient_mJ_per_K2_per_mol_of_atoms": 1.1, "density_g_per_cm3": 10.9, "volume_Å3_per_atom": 20.89, "magnetic_order": "none", "formation_energy_with_spin_orbit_eV_per_atom": -0.543, "band_gap_with_spin_orbit_eV": 0.0, "states_at_fermi_level_with_spin_orbit_per_eV_per_atom": 0.44, "dimensions_of_bonding": 3, "is_polar": false, "nearest_neighbours_Å": {"Au–Zn": 2.93, "Ca–Au": 2.93, "La–Au": 3.08}, "neighbours": {"Ca": "8 Au at 2.93 Å and 6 Zn (2 at 3.43 and 4 at 3.49 Å)", "La": "8 Au at 3.08 Å and 6 Zn (2 at 3.43 and 4 at 3.49 Å)", "Au": "2 Ca at 2.93 Å, 4 Zn (2 at 2.93 and 2 at 3.08 Å), 2 La at 3.08 Å and 5 Au (1 at 3.17 and 4 at 3.49 Å)", "Zn1": "8 Au at 3.08 Å, 2 Ca at 3.43 Å and 4 La at 3.49 Å", "Zn2": "8 Au at 2.93 Å and 2 La at 3.43 Å"}, "lowest_mixture_of_other_formulas": [{"formula": "La2Au6Zn3", "space_group": "R-3c", "share_of_atoms": 0.375, "formation_energy_eV_per_atom": -0.661, "structure_is_by_analogy": true}, {"formula": "Ca2Au3Zn", "space_group": "Cm", "share_of_atoms": 0.273, "formation_energy_eV_per_atom": -0.729, "structure_is_from": "OQMD"}, {"formula": "LaAu2Zn", "space_group": "Pnma", "share_of_atoms": 0.227, "formation_energy_eV_per_atom": -0.727, "structure_is_by_analogy": true}, {"formula": "Ca3Au4Zn4", "space_group": "Immm", "share_of_atoms": 0.125, "formation_energy_eV_per_atom": -0.619, "structure_is_by_analogy": true}], "energy_above_that_mixture_meV_per_atom": 141}, "structure": {"cell": {"a": 4.936, "c": 6.861}, "sites": [["Ca", "1a", 0, 0, 0], ["La", "1d", 0.5, 0.5, 0.5], ["Au", "4i", 0, 0.5, 0.231], ["Zn", "1b", 0, 0, 0.5], ["Zn", "1c", 0.5, 0.5, 0]], "relaxed_in": "r²SCAN", "before_relaxation": {"source": "a calculated one from the Open Quantum Materials Database", "space_group": "P4/mmm", "cell": {"a": 4.971, "c": 6.93}, "sites": [["Ca", "1a", 0, 0, 0], ["La", "1d", 0.5, 0.5, 0.5], ["Au", "4i", 0, 0.5, 0.2357], ["Zn", "1b", 0, 0, 0.5], ["Zn", "1c", 0.5, 0.5, 0]]}}, "notes_on_the_results": {"notes": ["In a separate calculation of its elastic constants at 0 K, a strain lowered the structure's energy, so it came out mechanically unstable. These values are for it undistorted.", "The formation energy is relative to fcc Ca, double hcp La, fcc Au and hcp Zn.", "No lower state came from starting with parallel spins."]}, "run_times": {"relaxation_and_ground_state": ["The learned potential PET-MAD, first guess at the structure, which DFT may not use (8 atoms): 13 s on 4 vCPUs (AMD EPYC).", "r²SCAN single point, 5 runs (8 atoms): from 8 s (245 k-points, light settings) to 16 s (490 k-points) on 4 vCPUs (Intel Xeon), summing to 59 s.", "r²SCAN relaxation (8 atoms, 256 k-points, 5 steps): 18 s on 4 vCPUs (Intel Xeon).", "r²SCAN single point with band energies (8 atoms, 256 k-points, bands at 144 k-points): 17 s on 4 vCPUs (Intel Xeon).", "r²SCAN single point with density of states (8 atoms, 108 k-points, 864-point k-mesh for the density of states): 16 s on 4 vCPUs (Intel Xeon).", "r²SCAN+SOC single point with density of states (8 atoms, 108 k-points, 864-point k-mesh for the density of states): 39 s on 16 vCPUs (Intel Xeon).", "Together these used 19 vCPU-minutes."]}}